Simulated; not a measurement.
{"formula": "MnPd4Bi", "space_group": "C2/m", "property": "altermagnetism and spin splitting", "method": {"name": "r²SCAN", "program": "dft", "known_error": "Its classing of a given order agreed with a second analysis for all 137 antiferromagnets in our tests, so it is as sure as the calculated order and structure."}, "notes": ["The values leave out spin–orbit coupling.", "The remaining notes are on the crystal's structure and ground state.", "A non-collinear magnetic order, of which none was calculated, may be lower.", "r²SCAN can give a metal moments that are too large, or that the real one lacks, and can choose the wrong order."], "caution": "The crystal's structure or ground state is in some doubt; see the notes after the results.", "structure": {"cell": {"a": 4.843, "b": 8.755, "c": 4.831, "beta": 103.91}, "sites": [["Mn", "2a", 0, 0, 0], ["Pd", "4g", 0, 0.3324, 0], ["Pd", "4h", 0, 0.1619, 0.5], ["Bi", "2d", 0, 0.5, 0.5]], "relaxed_in": "r²SCAN", "starting_structure": "a calculated one from the Alexandria database"}, "values": {"is_altermagnet": false, "largest_spin_moment_within_a_sphere_μB": 4.26}, "ground_state": {"method": "r²SCAN", "program": "dft", "energy_above_hull_meV_per_atom": 71, "magnetic_order": "antiferromagnetic"}, "notes_on_the_results": {"notes": ["In the calculated order, spins are opposed in all of the Mn–Mn pairs at 4.84 Å and in half at 5.00 Å. The real crystal's pattern can be another.", "It isn't an altermagnet, since a translation takes one spin's atoms to the other's, which makes the two spins' bands the same at every k-point. None of the orders that were searched is one.", "The remaining notes are on the crystal's structure and ground state.", "In its magnetic order, a distortion strains the crystal by up to 0.4%, which is averaged out in the structure that is given."]}}